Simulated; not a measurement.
{"formula": "Cu2HgGeSe2S2", "space_group": "C2", "property": "Seebeck coefficient against doping and temperature", "of": {"carriers": "electrons"}, "method": {"name": "Boltzmann equation at a constant relaxation time, on HSE06's bands with spin–orbit coupling, as our own script fitted them to its levels and r²SCAN's", "program": "The DFT code and BoltzTraP2 26.3.1", "known_error": "In our tests on five undoped semimetals at 300 K, it had the wrong sign in two, and missed the measured coefficients by 8 to 79 μV/K, while it gave another, Fe₂VAl, a false gap of about 1 eV. In later tests with the DFT code on ScAs and WSi₂, whose bands overlap by over 1 eV, it had the right signs, and missed their small coefficients by up to 7 μV/K. In our tests on 16 doped crystals with gaps under 1 eV in r²SCAN, it missed 66 measured coefficients by 20 μV/K in the median, and nine in ten by under 70."}, "notes": ["BoltzTraP2 interpolated the bands from 331 k-points that symmetry leaves distinct, and misses further points near the edges by about 4 meV.", "Each mass is that of one parabolic band with as many electrons and the same conductivity or Seebeck coefficient. Those are of the electrons alone, and count the undoped crystal's own among them.", "The values without an axis are for grains of all orientations side by side. In so low a symmetry the axes are the conductivity's principal ones, which are found anew at each doping and temperature.", "While one sign of carrier conducts, the coefficient depends on how the relaxation time changes with energy, and not on its length. The second set of values has scattering in proportion to the density of states, which in doped crystals missed measurements by more, nearly always falling short, and sometimes had the wrong sign.", "Doping only moves the Fermi level in the static crystal's bands, which is crude at 10²¹ per cm³. Phonon drag and polarons are left out, and whether the crystal can be so doped or so heated isn't calculated.", "The remaining notes are on the crystal's structure and ground state.", "The ground state's two gaps alone don't show whether spin–orbit coupling has inverted the bands.", "r²SCAN puts Cu's and Ag's filled d levels too high, so such a compound's gap is typically 0.6 to 1.1 eV too narrow, and can close."], "caution": "Some of these results are doubtful; see the notes after them.", "values": {"net_doping_per_cm3": [1e+18, 1e+19, 1e+20, 1e+21], "seebeck_coefficient_microvolt_per_K": {"300 K": [-216, -71, -33, null], "600 K": [-306, -135, -68, null], "900 K": [-354, -192, -102, null]}, "seebeck_coefficient_with_scattering_by_density_of_states_microvolt_per_K": {"300 K": [-164, -32, 20, null], "600 K": [-243, -76, 13, null], "900 K": [-291, -115, 1, null]}, "seebeck_coefficient_by_axis_microvolt_per_K": {"best conducting": {"300 K": [-215, -69, -32, null], "600 K": [-302, -132, -67, null], "900 K": [-346, -188, -102, null]}, "second": {"300 K": [-217, -73, -33, null], "600 K": [-308, -138, -69, null], "900 K": [-356, -195, -104, null]}, "third": {"300 K": [-215, -72, -32, null], "600 K": [-307, -137, -67, null], "900 K": [-360, -194, -100, null]}}, "conductivity_over_relaxation_time_1e18_per_ohm_m_s": {"300 K": [0.24, 2.0, 12, null], "600 K": [0.21, 1.9, 12, null], "900 K": [0.2, 1.7, 12, null]}, "conductivity_over_relaxation_time_by_axis_1e18_per_ohm_m_s": {"best conducting": {"300 K": [0.26, 2.1, 13, null], "600 K": [0.22, 1.9, 12, null], "900 K": [0.2, 1.7, 12, null]}, "second": {"300 K": [0.23, 2.0, 12, null], "600 K": [0.21, 1.9, 12, null], "900 K": [0.2, 1.7, 12, null]}, "third": {"300 K": [0.22, 1.9, 11, null], "600 K": [0.2, 1.8, 11, null], "900 K": [0.19, 1.6, 11, null]}}, "undoped_seebeck_coefficient_microvolt_per_K": {"600 K": -409, "900 K": -273}, "undoped_seebeck_coefficient_with_scattering_by_density_of_states_microvolt_per_K": {"600 K": -625, "900 K": -408}, "undoped_seebeck_coefficient_by_axis_microvolt_per_K": {"best conducting": {"600 K": -314, "900 K": -226}, "second": {"600 K": -415, "900 K": -272}, "third": {"600 K": -528, "900 K": -331}}, "undoped_conductivity_over_relaxation_time_1e18_per_ohm_m_s": {"600 K": 0.0024, "900 K": 0.054}, "undoped_conductivity_over_relaxation_time_by_axis_1e18_per_ohm_m_s": {"best conducting": {"600 K": 0.0028, "900 K": 0.059}, "second": {"600 K": 0.0024, "900 K": 0.055}, "third": {"600 K": 0.0021, "900 K": 0.049}}, "undoped_carriers_of_each_sign_per_cm3": {"600 K": 9500000000000000.0, "900 K": 2.4e+17}, "fermi_level_above_the_conduction_band_bottom_eV": {"300 K": [0.01, 0.14, 0.46, null], "600 K": [-0.05, 0.12, 0.44, null], "900 K": [-0.13, 0.08, 0.41, null]}, "conductivity_mass_in_electron_masses": {"300 K": [0.12, 0.14, 0.23, null], "600 K": [0.13, 0.15, 0.24, null], "900 K": [0.15, 0.17, 0.24, null]}, "seebeck_mass_in_electron_masses": {"300 K": [0.11, 0.11, 0.24, null], "600 K": [0.12, 0.12, 0.25, null], "900 K": [0.13, 0.14, 0.27, null]}, "highest_power_factor_over_relaxation_time_1e10_W_per_m_K2_s": {"300 K": 1.7, "600 K": 7.1, "900 K": 15}, "doping_at_that_power_factor_per_cm3": {"300 K": 1e+20, "600 K": 1e+20, "900 K": 2e+20}, "seebeck_coefficient_at_that_power_factor_microvolt_per_K": {"300 K": -35, "600 K": -68, "900 K": -96}, "with_a_coefficient_of_at_least_100_microvolt_per_K": {"highest_power_factor_over_relaxation_time_1e10_W_per_m_K2_s": {"300 K": 1.3, "600 K": 3.4, "900 K": 13}, "doping_at_that_power_factor_per_cm3": {"300 K": 3e+18, "600 K": 1e+19, "900 K": 1e+20}, "seebeck_coefficient_at_that_power_factor_microvolt_per_K": {"300 K": -143, "600 K": -127, "900 K": -100}}, "gap_of_these_bands_eV": 0.74}, "structure": {"cell": {"a": 12.11, "b": 5.64, "c": 5.656, "beta": 117.1}, "sites": [["Cu", "4c", 0.2505, 0, 0.2803], ["Hg", "2a", 0, 0.5024, 0], ["Ge", "2b", 0, 0.0176, 0.5], ["Se", "4c", 0.1398, 0.7805, 0.8652], ["S", "4c", 0.1323, 0.234, 0.4036]], "relaxed_in": "r²SCAN", "starting_structure": "a calculated one from the Open Quantum Materials Database"}, "ground_state": {"method": "r²SCAN", "program": "dft", "energy_above_hull_meV_per_atom": 19, "magnetic_order": "none"}, "notes_on_the_results": {"notes": ["The bands are r²SCAN's, corrected by a fit to HSE06's own levels at 52 k-points. Near the edges the fit misses a point that is left out of it by about 10 meV, on average.", "The bands have a gap of 0.74 eV, against a gap of 0.06 eV in r²SCAN with spin–orbit coupling. HSE06 was made self-consistent on a thin k-mesh, which can widen a narrow gap by about 0.05 eV.", "Within 0.3 eV of their bottom, the conduction bands have minima at Γ (one valley). Near the valence band's top the fit misses one of HSE06's own levels by 25 meV.", "The undoped crystal's own electrons and holes change the coefficient by 10 μV/K or more up to 10¹⁸ per cm³ at 900 K, and the second set's often at heavier doping and lower temperature too. Those values hang on the gap, and on giving electrons and holes the same relaxation time.", "The undoped values hang on the gap, and the coefficient above all on the assumption that electrons and holes have the same relaxation time. At 600 K they hold only for a perfect crystal, since a real one's defects can outnumber so few carriers. At 300 K the gap is too wide for the sums to give them.", "A null Seebeck coefficient at one doping is where the Fermi level would lie over 0.5 eV beyond the gap, which wasn't calculated.", "The highest power factor is sought among the dopings of 10¹⁷ to 10²¹ per cm³ that give the coefficient the carriers' own sign, and leave the Fermi level within 0.5 eV of the gap. At 300, 600 and 900 K it is still rising at one of those limits. At 300, 600 and 900 K its coefficient is under 100 μV/K in size, so the carriers' own conduction of heat would leave a poor thermoelectric."]}, "run_times": {"this_property": ["r²SCAN+SOC single point with band energies, 9 runs (8 atoms, 336 k-points): from 44 s (bands at 5 k-points) to 89 s (bands at 125 k-points) on 16 vCPUs (AMD EPYC), summing to 8.1 min.", "Gaussian-process model of a hybrid's correction to the bands, 4 runs: 1 to 2 s each on 4 vCPUs (AMD EPYC), summing to 7 s.", "HSE06+SOC single point with band energies, 3 runs (8 atoms, 3×3×3 k-mesh, light settings): from 2.2 min (bands at 12 k-points) to 3.2 min (bands at 18 k-points) on 16 vCPUs (AMD EPYC), summing to 7.8 min.", "BoltzTraP2, band interpolation and Boltzmann transport (8 atoms, 10 bands, 331 irreducible k-points): 23 s on 4 vCPUs (AMD EPYC).", "BoltzTraP2, band interpolation and search for valleys (8 atoms, 10 bands, 331 irreducible k-points): 22 s on 4 vCPUs (AMD EPYC).", "Together these used 4.3 vCPU-hours."]}}